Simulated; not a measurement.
{"subject": "A step of wet etching: the Si–O bond of Si(OH)₂–O in the ring Si(OH)₂O(Si(OH)₂O), attacked in water by H₃PO₄, with 3 further water molecules", "context": "The cluster is a free molecule that stands for one site of strained SiO₂, with no lattice to hold it. The etchant is met in hot phosphoric acid. Clusters and etchants are crossed systematically, so this needn't be a workable etch, and one step's rate isn't a film's etch rate.", "cluster_smiles": "O[Si]1(O)O[Si:1](O)(O)[O:2]1", "etchant_smiles": "[OH:3]P(O)(O)=O", "numbered_atoms": "1 is the centre, 2 leaves it, and 3 or an atom like it attacks. Protons on N, O, S and halogens are free to move, so the names are of the starting forms.", "total_charge": 0, "method": {"search": "A learned potential (OrbMol-v2), with a correction for the solvent that we fitted to DFT, searched at random for the complexes, intermediates and saddles, with protons passing directly or by way of the other molecules. It kept only paths on which the named etchant breaks the named bond, though a water may bind the centre too, and which leave the cluster's other bonds whole. So an attack by another of the molecules, on another bond or on a capping group may be faster. Most of that search ran on a quicker network that we taught to copy the potential, which then refined the lowest. All structures are closed shells, so no path by way of radicals, or of the solid's own electrons and holes, was searched.", "structures_and_vibrations": "B3LYP-D4 in PySCF, in a C-PCM continuum of water with SMD's radii (but at least 2 Å for metals), then converged the lowest candidates, followed each saddle downhill to both its ends by relaxations in short steps, and gave the vibrations, by differences of its forces. Its basis is def2-SVP on H to F, and def2-TZVP on heavier atoms without the main groups' f functions, with diffuse functions on N, chalcogens and halogens. Every structure, vibration and energy here is from DFT or beyond. ", "energies": "Final energies are single points by PySCF, in the def2-TZVPD basis with density fitting, in SMD's continuum of water at 25 °C, with SMD18's radii for Br and I and at least 2 Å for each metal. Elements past Kr have def2's scalar-relativistic core potentials, and there is no other relativity, no spin–orbit coupling and no counterpoise correction. The second continuum is C-PCM, with 1.2 times the van der Waals radii (1.32 Å for H, and at least 2.4 Å for metals) and no surface tensions. The values in a vacuum are on the same structures. There most ions with two or more negative charges don't bind their last electrons, which only the basis holds in. CCSD(T) is a composite estimate of its basis limit in a vacuum, with ωB97M-V's solvation energy added: Hartree–Fock in quadruple zeta, MP2's correlation extrapolated from triple and quadruple zeta (both by PySCF), and Psi4's DLPNO-CCSD(T) less its local MP2 in triple zeta, with its normal cut-offs, but for a tight one on pairs and looser ones on triples. The bases are jun-cc-pV(n+d)Z for H, B to F and Al to Cl, cc-pwCVnZ for the d block, and aug-cc-pwCVnZ less its highest diffuse shell for the heavier p block, with core potentials from Cu on. The d block's outer cores and the heavier p block's d shells are correlated, and other cores are frozen. On 14 small reactions of ours, the local approximation was 0.014 eV (0.6% of their mean size) from canonical CCSD(T) on average, and at most 0.04 eV (3%), and bound every complex a little too weakly.", "charges_and_bond_orders": "Charges, Wiberg's bond orders (both in intrinsic atomic orbitals) and frontier levels are ωB97M-V's in SMD. Atoms are numbered by their lines in that point's own structure, and angles are in degrees.", "free_energies": "A free energy adds to each method's energy the zero-point and thermal terms of a rigid rotor and harmonic oscillator, with Grimme's free-rotor entropy for soft modes, at 1 mol/L. Each state is the lowest arrangement that was found for it, with no symmetry number or entropy of conformers, so values are for one bond. Changes of conformer and of hydrogen bonds, the moves of protons away from an intermediate's centre or within the reactants' and products' complexes, and a metal's uptake of water are all taken to be fast.", "barriers_and_rates": "The barrier is the largest rise in free energy along the path, from the separate reactants, their complex, or any intermediate that is reached before that rise's top. B3LYP-D4, with estimated thermal terms, judges which minima off the path are so reached. But where such a minimum seemed deep enough to raise the barrier, and its way in lay within about 30 kJ/mol of that top, ωB97M-V at 25 °C settles it for all methods. Every method's barrier is along the path that is lowest by ωB97M-V, which needn't be its own lowest. Rates are Eyring's, with no tunnelling or recrossing. The continuum is that of pure water at 25 °C at every temperature, which is a rough stand-in for a hot or concentrated bath, and its own entropy is counted in the energy. Bringing molecules together costs a gas's entropy here, so a barrier from the separate reactants probably grows too fast with temperature, by roughly 15 kJ/mol in 100 K, and these rates give no reliable activation energy."}, "known_errors": "These calculations missed their check against measurements, in every method. On 31 measured rates of molecules in water, ωB97M-V's barriers are 13 kJ/mol (17%) off on average, which is over a hundredfold in rate. It orders 49 of 53 clearly different pairs of molecules' rates rightly, but its differences are about as far off as the measured ones are large. Against 19 etch rates of Si, Ge and their compounds, each taken as one site's barrier, it's 27 kJ/mol (30%) off, and orders only 16 of 21 clear pairs rightly, so it doesn't predict selectivities. Its 22 activation energies are 30 kJ/mol (51%) too low on average. No molecule tested an oxidation, fluoride's attack on Si, or any bond of Si or Ge but Si–O, and nothing tested HfO₂, ZrO₂, a low-k film or any III–V compound but AlN. For Si–O bonds, ωB97M-V's barriers are 13 kJ/mol (19%) too high on average for four methylsiloxanes with H₃O⁺ and OH⁻, but 30 (30%) too low against six etch rates of silica. In our own tests, three new searches in place of the one, with an earlier and less thorough way of following them up, moved 102 barriers by 4 kJ/mol (6%) on average, 13 of them by over 10, and by at most 26. Converging and vibrating the structures again in a triple-zeta basis on every atom moved 21 smaller cases' barriers by 1.2 kJ/mol (1.4%) on average, and by at most 4. The forces leave out the grid's response. Adding it, on a finer grid, moved 34 structures' free energies by 0.3 kJ/mol on average (0.4% of a typical barrier), and by at most 3.", "separate_reactants": {"about": "The zero of every level is the cluster alone at 1 mol/L, and the etchant together with its waters at 1 mol/L, each in the continuum.", "cluster": {"centre": "Si5", "centre's_charge": 1.97, "centre's_neighbours": [{"atoms": "Si5–O8", "group": "O(Si), which leaves", "length_ang": 1.678, "bond_order": 0.66, "charge": -1.06, "hydrogen_bonds_accepted": 0}, {"atoms": "Si5–O4", "group": "O(Si)", "length_ang": 1.677, "bond_order": 0.66, "charge": -1.06, "hydrogen_bonds_accepted": 0, "angle_from_the_leaving_atom": 88}, {"atoms": "Si5–O6", "group": "OH", "length_ang": 1.614, "bond_order": 0.8, "charge": -0.89, "hydrogen_bonds_accepted": 0, "angle_from_the_leaving_atom": 116}, {"atoms": "Si5–O7", "group": "OH", "length_ang": 1.614, "bond_order": 0.8, "charge": -0.89, "hydrogen_bonds_accepted": 0, "angle_from_the_leaving_atom": 116}], "highest_filled_eV": -11.492, "lowest_empty_eV": 0.429}, "etchant_with_its_waters": {"molecules": "H₃PO₄ + 3 H₂O", "highest_filled_eV": -11.023, "imaginary_modes_counted_as_real_per_cm": ["14i"]}}, "mechanism": "associative: the centre takes a new group, and the bond breaks afterwards", "lowest_path_found": [{"point": "the reactants' complex", "molecules": "Si₂H₄O₆ + H₂PO₄⁻ + H₃O⁺ + 2 H₂O", "free_energy_at_25_C_kJ_per_mol": {"PBE0-D3(BJ)": 5.1, "r²SCAN-D4": 4.5, "LC-ωPBE-D3(BJ)": 15.3, "ωB97M-V in C-PCM": 16.1}, "energy_without_thermal_terms_by_ωB97M-V_kJ_per_mol": -56.6, "centre": "Si5", "centre's_charge": 1.95, "centre's_neighbours": [{"atoms": "Si5–O8", "group": "O(Si), which leaves", "length_ang": 1.689, "bond_order": 0.63, "charge": -1.03, "hydrogen_bonds_accepted": 1}, {"atoms": "Si5–O4", "group": "O(Si)", "length_ang": 1.684, "bond_order": 0.64, "charge": -1.03, "hydrogen_bonds_accepted": 1, "angle_from_the_leaving_atom": 88}, {"atoms": "Si5–O6", "group": "OH", "length_ang": 1.613, "bond_order": 0.81, "charge": -0.89, "hydrogen_bonds_accepted": 0, "angle_from_the_leaving_atom": 116}, {"atoms": "Si5–O7", "group": "OH", "length_ang": 1.601, "bond_order": 0.85, "charge": -0.91, "hydrogen_bonds_accepted": 0, "angle_from_the_leaving_atom": 114}]}, {"point": "saddle 1", "what": "Between the two ends of its descents, Si5–O13 forms.", "unstable_mode_per_cm": "57i", "that_mode_mostly_changes": ["Si5–O13"], "free_energy_at_25_C_kJ_per_mol": {"ωB97M-V": 19.1, "PBE0-D3(BJ)": 14.2, "r²SCAN-D4": 13.0, "LC-ωPBE-D3(BJ)": 19.3, "ωB97M-V in C-PCM": 8.7}, "energy_without_thermal_terms_by_ωB97M-V_kJ_per_mol": -43.1, "note": "By ωB97M-V, with the thermal terms, it lies under a neighbouring minimum, and so is no barrier from that side.", "centre": "Si5", "centre's_charge": 1.94, "centre's_neighbours": [{"atoms": "Si5–O8", "group": "O(Si), which leaves", "length_ang": 1.69, "bond_order": 0.62, "charge": -1.02, "hydrogen_bonds_accepted": 1}, {"atoms": "Si5–O4", "group": "O(Si)", "length_ang": 1.667, "bond_order": 0.68, "charge": -1.05, "hydrogen_bonds_accepted": 0, "angle_from_the_leaving_atom": 88}, {"atoms": "Si5–O6", "group": "OH", "length_ang": 1.612, "bond_order": 0.81, "charge": -0.89, "hydrogen_bonds_accepted": 0, "angle_from_the_leaving_atom": 115}, {"atoms": "Si5–O7", "group": "OH", "length_ang": 1.627, "bond_order": 0.77, "charge": -0.89, "hydrogen_bonds_accepted": 1, "angle_from_the_leaving_atom": 113}, {"atoms": "Si5–O13", "group": "O(P)", "length_ang": 2.905, "bond_order": 0.05, "charge": -1.05, "hydrogen_bonds_accepted": 1, "angle_from_the_leaving_atom": 81}], "other_imaginary_modes_counted_as_real_per_cm": ["109i"]}, {"point": "intermediate 1", "what": "an adduct", "molecules": "Si₂H₇PO₁₀ + 3 H₂O", "free_energy_at_25_C_kJ_per_mol": {"ωB97M-V": -0.6, "PBE0-D3(BJ)": -5.7, "r²SCAN-D4": -8.6, "LC-ωPBE-D3(BJ)": -4.4, "ωB97M-V in C-PCM": -7.8}, "energy_without_thermal_terms_by_ωB97M-V_kJ_per_mol": -69.8, "centre": "Si5", "centre's_charge": 1.88, "centre's_neighbours": [{"atoms": "Si5–O8", "group": "O(Si), which leaves", "length_ang": 1.732, "bond_order": 0.59, "charge": -1.02, "hydrogen_bonds_accepted": 1}, {"atoms": "Si5–O4", "group": "O(Si)", "length_ang": 1.776, "bond_order": 0.53, "charge": -1.08, "hydrogen_bonds_accepted": 0, "angle_from_the_leaving_atom": 82}, {"atoms": "Si5–O6", "group": "OH", "length_ang": 1.651, "bond_order": 0.74, "charge": -0.9, "hydrogen_bonds_accepted": 0, "angle_from_the_leaving_atom": 122}, {"atoms": "Si5–O7", "group": "OH", "length_ang": 1.673, "bond_order": 0.69, "charge": -0.88, "hydrogen_bonds_accepted": 1, "angle_from_the_leaving_atom": 118}, {"atoms": "Si5–O13", "group": "O(P)", "length_ang": 1.85, "bond_order": 0.45, "charge": -0.97, "hydrogen_bonds_accepted": 0, "angle_from_the_leaving_atom": 89}]}, {"point": "saddle 2", "what": "Between the two ends of its descents, H23 moves from O16 to O7.", "unstable_mode_per_cm": "454i", "that_mode_mostly_changes": ["O7–H23", "O16–H23"], "free_energy_at_25_C_kJ_per_mol": {"ωB97M-V": 9.2, "PBE0-D3(BJ)": -0.7, "r²SCAN-D4": -4.8, "LC-ωPBE-D3(BJ)": 2.1, "ωB97M-V in C-PCM": 6.5}, "energy_without_thermal_terms_by_ωB97M-V_kJ_per_mol": -57.7, "centre": "Si5", "centre's_charge": 1.89, "centre's_neighbours": [{"atoms": "Si5–O8", "group": "O(Si), which leaves", "length_ang": 1.869, "bond_order": 0.46, "charge": -1.03, "hydrogen_bonds_accepted": 1}, {"atoms": "Si5–O4", "group": "O(Si)", "length_ang": 1.69, "bond_order": 0.66, "charge": -1.05, "hydrogen_bonds_accepted": 0, "angle_from_the_leaving_atom": 81}, {"atoms": "Si5–O6", "group": "OH", "length_ang": 1.649, "bond_order": 0.75, "charge": -0.9, "hydrogen_bonds_accepted": 0, "angle_from_the_leaving_atom": 94}, {"atoms": "Si5–O7", "group": "OH", "length_ang": 1.763, "bond_order": 0.52, "charge": -0.78, "hydrogen_bonds_accepted": 1, "angle_from_the_leaving_atom": 171}, {"atoms": "Si5–O12", "group": "O(P)", "length_ang": 1.697, "bond_order": 0.6, "charge": -0.97, "hydrogen_bonds_accepted": 0, "angle_from_the_leaving_atom": 92}], "other_changing_bonds": [{"atoms": "O7–H23", "length_ang": 1.237, "bond_order": 0.39}, {"atoms": "O16–H23", "length_ang": 1.177, "bond_order": 0.45}]}, {"point": "intermediate 2", "what": "an adduct", "molecules": "Si₂H₇PO₁₀ + 3 H₂O", "free_energy_at_25_C_kJ_per_mol": {"ωB97M-V": 6.7, "PBE0-D3(BJ)": 3.5, "r²SCAN-D4": 1.5, "LC-ωPBE-D3(BJ)": 3.4, "ωB97M-V in C-PCM": 6.9}, "energy_without_thermal_terms_by_ωB97M-V_kJ_per_mol": -68.7, "centre": "Si5", "centre's_charge": 1.88, "centre's_neighbours": [{"atoms": "Si5–O8", "group": "O(Si), which leaves", "length_ang": 1.828, "bond_order": 0.49, "charge": -1.03, "hydrogen_bonds_accepted": 1}, {"atoms": "Si5–O4", "group": "O(Si)", "length_ang": 1.69, "bond_order": 0.66, "charge": -1.05, "hydrogen_bonds_accepted": 0, "angle_from_the_leaving_atom": 82}, {"atoms": "Si5–O6", "group": "OH", "length_ang": 1.642, "bond_order": 0.76, "charge": -0.9, "hydrogen_bonds_accepted": 0, "angle_from_the_leaving_atom": 97}, {"atoms": "Si5–O7", "group": "OH₂", "length_ang": 1.822, "bond_order": 0.45, "charge": -0.7, "hydrogen_bonds_accepted": 0, "angle_from_the_leaving_atom": 170}, {"atoms": "Si5–O13", "group": "O(P)", "length_ang": 1.685, "bond_order": 0.62, "charge": -0.98, "hydrogen_bonds_accepted": 0, "angle_from_the_leaving_atom": 93}]}, {"point": "saddle 3", "what": "Between the two ends of its descents, Si5–O8 breaks, H22 moves from O16 to O11, H27 moves from O15 to O8 and H29 moves from O7 to O16.", "unstable_mode_per_cm": "554i", "that_mode_mostly_changes": ["O15–H27", "O8–H27"], "free_energy_at_25_C_kJ_per_mol": {"ωB97M-V": 19.7, "PBE0-D3(BJ)": 7.5, "r²SCAN-D4": 1.9, "LC-ωPBE-D3(BJ)": 11.7, "ωB97M-V in C-PCM": 18.4}, "energy_without_thermal_terms_by_ωB97M-V_kJ_per_mol": -50.3, "centre": "Si5", "centre's_charge": 1.9, "centre's_neighbours": [{"atoms": "Si5–O8", "group": "OH(Si), which leaves", "length_ang": 1.916, "bond_order": 0.4, "charge": -0.93, "hydrogen_bonds_accepted": 0}, {"atoms": "Si5–O4", "group": "O(Si)", "length_ang": 1.675, "bond_order": 0.68, "charge": -1.04, "hydrogen_bonds_accepted": 0, "angle_from_the_leaving_atom": 80}, {"atoms": "Si5–O6", "group": "OH", "length_ang": 1.635, "bond_order": 0.77, "charge": -0.9, "hydrogen_bonds_accepted": 0, "angle_from_the_leaving_atom": 94}, {"atoms": "Si5–O7", "group": "OH₂", "length_ang": 1.82, "bond_order": 0.46, "charge": -0.7, "hydrogen_bonds_accepted": 0, "angle_from_the_leaving_atom": 169}, {"atoms": "Si5–O13", "group": "O(P)", "length_ang": 1.651, "bond_order": 0.67, "charge": -0.98, "hydrogen_bonds_accepted": 0, "angle_from_the_leaving_atom": 93}], "other_changing_bonds": [{"atoms": "O7–H29", "length_ang": 1.056, "bond_order": 0.59}, {"atoms": "O8–H27", "length_ang": 1.194, "bond_order": 0.42}, {"atoms": "O15–H27", "length_ang": 1.219, "bond_order": 0.4}, {"atoms": "O16–H29", "length_ang": 1.454, "bond_order": 0.23}]}, {"point": "the products' complex", "molecules": "Si₂H₇PO₁₀ + 3 H₂O", "free_energy_at_25_C_kJ_per_mol": {"ωB97M-V": -78.0, "PBE0-D3(BJ)": -81.7, "r²SCAN-D4": -84.4, "LC-ωPBE-D3(BJ)": -77.9, "ωB97M-V in C-PCM": -81.7}, "energy_without_thermal_terms_by_ωB97M-V_kJ_per_mol": -151.5, "centre": "Si5", "centre's_charge": 1.96, "centre's_neighbours": [{"atoms": "Si5–O8", "group": "OH(Si), which leaves", "length_ang": 3.822, "bond_order": 0, "charge": -0.93, "hydrogen_bonds_accepted": 0}, {"atoms": "Si5–O4", "group": "O(Si)", "length_ang": 1.615, "bond_order": 0.72, "charge": -1.02, "hydrogen_bonds_accepted": 0}, {"atoms": "Si5–O6", "group": "OH", "length_ang": 1.615, "bond_order": 0.8, "charge": -0.93, "hydrogen_bonds_accepted": 0}, {"atoms": "Si5–O7", "group": "OH", "length_ang": 1.613, "bond_order": 0.8, "charge": -0.92, "hydrogen_bonds_accepted": 0}, {"atoms": "Si5–O13", "group": "O(P)", "length_ang": 1.675, "bond_order": 0.62, "charge": -0.97, "hydrogen_bonds_accepted": 0}]}], "barrier": {"at_25_C_kJ_per_mol": {"ωB97M-V": 20.4, "PBE0-D3(BJ)": 14.2, "r²SCAN-D4": 13.0, "LC-ωPBE-D3(BJ)": 19.3, "ωB97M-V in C-PCM": 26.2}, "range_over_the_methods_kJ_per_mol": 13.2, "that_range_as_percent_of_ωB97M-V's_barrier": 65, "by_ωB97M-V_it_runs": "from intermediate 1 to saddle 3", "its_parts_by_ωB97M-V_kJ_per_mol": {"energy_in_a_vacuum": 12.7, "the_continuum": 6.8, "zero_point_energy": -4.9, "thermal_enthalpy": -3.7, "minus_T_times_entropy": 9.4}, "the_same_rise_by_the_structures'_B3LYP-D4_kJ_per_mol": 3.0}, "rates": [{"celsius": 25, "barrier_by_ωB97M-V_kJ_per_mol": 20.4, "log10_of_the_rate_per_second_with_1_mol_per_L_of_etchant": {"ωB97M-V": 9.2, "PBE0-D3(BJ)": 10.3, "r²SCAN-D4": 10.5, "LC-ωPBE-D3(BJ)": 9.4, "ωB97M-V in C-PCM": 8.2}, "log10_of_the_dilute_rate_constant_from_the_separate_reactants_by_ωB97M-V_L_per_mol_s": 9.3}, {"celsius": 80, "barrier_by_ωB97M-V_kJ_per_mol": 32.8, "log10_of_the_rate_per_second_with_1_mol_per_L_of_etchant": {"ωB97M-V": 8.0, "PBE0-D3(BJ)": 9.2, "r²SCAN-D4": 9.3, "LC-ωPBE-D3(BJ)": 8.4, "ωB97M-V in C-PCM": 8.2}}, {"celsius": 160, "barrier_by_ωB97M-V_kJ_per_mol": 51.9, "log10_of_the_rate_per_second_with_1_mol_per_L_of_etchant": {"ωB97M-V": 6.7, "PBE0-D3(BJ)": 8.1, "r²SCAN-D4": 8.2, "LC-ωPBE-D3(BJ)": 7.4, "ωB97M-V in C-PCM": 6.9}}], "another_path": {"mechanism": "associative: the centre takes a new group, and the bond breaks afterwards", "points": ["the reactants' complex", "saddle 1", "intermediate 1", {"point": "saddle 4", "what": "Between the two ends of its descents, Si5–O8 breaks and H21 moves from O9 to O8.", "unstable_mode_per_cm": "159i", "that_mode_mostly_changes": ["Si5–O8", "O8–H21"], "free_energy_at_25_C_kJ_per_mol": {"ωB97M-V": 20.6, "PBE0-D3(BJ)": 13.9, "r²SCAN-D4": 9.5, "LC-ωPBE-D3(BJ)": 17.7, "ωB97M-V in C-PCM": 16.3}, "energy_without_thermal_terms_by_ωB97M-V_kJ_per_mol": -56.3, "centre": "Si5", "centre's_charge": 1.9, "centre's_neighbours": [{"atoms": "Si5–O8", "group": "O(Si), which leaves", "length_ang": 2.101, "bond_order": 0.31, "charge": -1.05, "hydrogen_bonds_accepted": 1}, {"atoms": "Si5–O4", "group": "O(Si)", "length_ang": 1.676, "bond_order": 0.67, "charge": -1.01, "hydrogen_bonds_accepted": 1, "angle_from_the_leaving_atom": 77}, {"atoms": "Si5–O6", "group": "OH", "length_ang": 1.641, "bond_order": 0.77, "charge": -0.9, "hydrogen_bonds_accepted": 0, "angle_from_the_leaving_atom": 88}, {"atoms": "Si5–O7", "group": "OH", "length_ang": 1.695, "bond_order": 0.62, "charge": -0.87, "hydrogen_bonds_accepted": 1, "angle_from_the_leaving_atom": 172}, {"atoms": "Si5–O12", "group": "O(P)", "length_ang": 1.692, "bond_order": 0.61, "charge": -0.97, "hydrogen_bonds_accepted": 0, "angle_from_the_leaving_atom": 87}], "other_changing_bonds": [{"atoms": "O8–H21", "length_ang": 1.521, "bond_order": 0.19}, {"atoms": "O9–H21", "length_ang": 1.036, "bond_order": 0.63}]}, "the products' complex"], "barrier_at_25_C_kJ_per_mol": {"ωB97M-V": 21.3, "PBE0-D3(BJ)": 19.6, "r²SCAN-D4": 18.1, "LC-ωPBE-D3(BJ)": 22.1, "ωB97M-V in C-PCM": 24.1}}, "net_reaction": {"about": "That bond's reaction with the neutral reagent, between separate molecules in the continuum with no explicit water, each at 1 mol/L but for water, which is pure. Against eight measured equilibria, ωB97M-V's net reactions are 28 kJ/mol (109%) too favourable for the four in which HF replaces a borate's OH, and 6 (47%) off on average for the rest.", "smiles": "O=P(O)(O)O + O[Si]1(O)O[Si](O)(O)O1 >> O=P(O)(O)O[Si](O)(O)O[Si](O)(O)O", "free_energy_at_25_C_kJ_per_mol": {"ωB97M-V": -81.7, "PBE0-D3(BJ)": -83.4, "r²SCAN-D4": -86.0, "LC-ωPBE-D3(BJ)": -82.9, "CCSD(T)": -82.4, "ωB97M-V in C-PCM": -87.5}, "energy_without_thermal_terms_by_ωB97M-V_kJ_per_mol": -136.7}, "other_saddles_or_held_points": {"about": "These are the structures' own B3LYP-D4 energies, with no thermal terms, above the reactants' complex. None is on the paths above.", "list": [{"between": ["intermediate 1", "an adduct"], "is_a_saddle": true, "energy_kJ_per_mol": 12.9, "changing_bonds_ang": ["O–H 1.16", "O–H 1.25"]}, {"between": ["the products' complex", "an adduct"], "is_a_saddle": true, "energy_kJ_per_mol": 18.9, "changing_bonds_ang": ["Si–O 1.96"]}]}, "starts_in_the_search": 8840, "doubts": ["Some of these results are doubtful; see the notes after them."], "series": ["Rings of O and Si(OH)₂, in which what changes is the ring's size", "Si(OH)₂–O in the ring Si(OH)₂O(Si(OH)₂O) with each etchant"], "structures_ang": {"the separate cluster": ["O 1.594 0.560 -1.748", "Si 0.501 0.804 -0.583", "O 0.276 2.393 -0.418", "O 0.780 -0.010 0.857", "Si -0.673 -0.838 0.728", "O -0.571 -2.446 0.640", "O -1.752 -0.583 1.901", "O -0.947 -0.028 -0.715", "H 1.903 -0.333 -1.968", "H 0.868 3.029 -0.848", "H 0.028 -2.868 0.005", "H -2.009 0.319 2.148"], "the reactants' complex": ["O -1.853 1.342 3.140", "Si -0.967 0.824 1.893", "O -1.919 0.848 0.610", "O -0.126 -0.598 2.223", "Si 1.370 0.160 2.069", "O 2.238 0.191 3.428", "O 2.344 -0.367 0.914", "O 0.532 1.574 1.679", "O 1.025 1.924 -3.233", "P 0.623 1.389 -1.792", "O 1.150 2.550 -0.836", "O 1.355 0.102 -1.467", "O -0.880 1.307 -1.757", "O -2.067 -0.988 -2.600", "O -0.481 -2.916 0.749", "O 0.024 -2.096 -1.628", "H -1.512 1.272 4.046", "H -1.549 0.992 -0.312", "H 1.817 0.378 4.282", "H 2.044 -0.220 -0.032", "H 1.979 1.906 -3.425", "H 0.982 2.373 0.122", "H -0.852 -1.762 -2.050", "H -2.143 -1.044 -3.565", "H -1.722 -0.079 -2.409", "H -1.389 -3.249 0.829", "H -0.431 -2.138 1.349", "H 0.600 -1.254 -1.551", "H -0.190 -2.424 -0.676"], "saddle 1": ["O 3.135 1.149 -1.240", "Si 2.088 2.005 -0.367", "O 2.109 3.499 -0.968", "O 2.264 1.856 1.296", "Si 0.830 1.020 1.449", "O -0.201 1.786 2.424", "O 1.137 -0.535 1.818", "O 0.576 1.277 -0.202", "O -3.397 -1.297 -0.475", "P -1.853 -1.095 -0.346", "O -1.305 -2.415 -0.978", "O -1.483 0.089 -1.329", "O -1.382 -0.818 1.042", "O 1.019 -2.338 -2.039", "O -4.893 0.339 0.876", "O 2.884 -1.386 -0.274", "H 3.189 0.191 -0.987", "H 1.556 4.198 -0.585", "H -0.964 1.312 2.789", "H 0.316 -1.065 1.684", "H -3.967 -0.646 0.060", "H -0.361 -2.368 -1.388", "H -4.723 1.263 0.629", "H 1.713 -2.011 -1.414", "H 1.022 -1.709 -2.777", "H -4.694 0.298 1.825", "H -0.691 0.615 -1.018", "H 2.412 -1.284 0.580", "H 3.665 -1.930 -0.087"], "intermediate 1": ["O 3.044 1.353 -1.189", "Si 1.867 1.984 -0.266", "O 1.831 3.553 -0.688", "O 1.897 1.612 1.324", "Si 0.414 0.637 1.260", "O -0.352 1.480 2.455", "O 1.231 -0.773 1.639", "O 0.411 1.170 -0.389", "O -3.244 -1.231 -0.133", "P -1.734 -0.977 -0.324", "O -1.145 -2.370 -0.626", "O -1.508 -0.026 -1.549", "O -1.129 -0.322 0.914", "O 1.023 -2.526 -1.862", "O -4.673 0.650 0.808", "O 2.968 -1.291 -0.430", "H 3.179 0.386 -1.034", "H 1.223 4.151 -0.226", "H -1.260 1.198 2.640", "H 0.675 -1.563 1.709", "H -3.809 -0.454 0.248", "H -0.223 -2.412 -1.141", "H -4.494 1.491 0.354", "H 1.770 -2.088 -1.376", "H 0.954 -2.059 -2.710", "H -4.458 0.819 1.740", "H -0.731 0.591 -1.339", "H 2.491 -1.200 0.430", "H 3.781 -1.784 -0.240"], "saddle 2": ["O -2.614 -2.609 -1.820", "Si -1.347 -1.846 -1.140", "O -0.226 -2.946 -0.774", "O -1.776 -0.832 0.109", "Si -1.386 0.631 -0.643", "O -2.378 1.522 -1.614", "O -1.899 1.510 0.796", "O -0.885 -0.533 -2.017", "O 1.502 0.172 -2.357", "P 1.640 0.977 -1.023", "O 2.260 2.382 -1.387", "O 0.194 1.232 -0.501", "O 2.511 0.346 0.003", "O 1.717 0.673 2.628", "O 1.901 -2.279 0.639", "O -0.843 0.928 2.888", "H -2.703 -3.570 -1.725", "H 0.578 -2.683 -0.233", "H -2.354 1.272 -2.550", "H -1.929 2.477 0.718", "H 0.557 -0.231 -2.418", "H 1.804 2.880 -2.090", "H -1.360 1.211 1.869", "H 2.026 0.595 1.693", "H 2.176 1.447 2.988", "H 2.155 -1.351 0.424", "H 1.698 -2.268 1.587", "H -1.184 0.069 3.189", "H 0.166 0.823 2.762"], "intermediate 2": ["O -3.233 -1.670 -1.904", "Si -2.215 -1.060 -0.799", "O -3.022 -0.763 0.575", "O -1.303 0.245 -1.278", "Si 0.203 -0.510 -1.134", "O 1.012 -1.200 -2.384", "O 0.980 1.096 -1.505", "O -0.834 -1.952 -0.699", "O 0.335 -2.670 1.454", "P 1.200 -1.366 1.656", "O 0.534 -0.499 2.785", "O 2.604 -1.670 1.998", "O 1.027 -0.533 0.336", "O -0.139 2.720 0.280", "O 3.555 1.139 -1.260", "O -1.486 0.978 2.012", "H -4.182 -1.477 -1.852", "H -2.565 -0.134 1.189", "H 0.829 -2.141 -2.523", "H 0.615 1.809 -0.899", "H -0.260 -2.583 0.638", "H -0.276 0.044 2.515", "H 1.995 1.121 -1.430", "H 0.506 3.240 0.787", "H -0.732 3.378 -0.119", "H 4.009 0.801 -2.049", "H 3.817 0.535 -0.545", "H -1.076 1.653 1.418", "H -1.899 1.473 2.737"], "saddle 3": ["O -2.087 1.997 -0.324", "Si -1.159 1.404 -1.485", "O -1.647 2.124 -2.854", "O -1.050 -0.253 -1.556", "Si 0.598 -0.455 -1.340", "O 1.714 -0.457 -2.536", "O 0.373 -2.251 -1.531", "O 0.491 1.456 -1.252", "O 1.885 -1.635 2.340", "P 0.873 -0.561 1.723", "O -0.504 -1.134 1.916", "O 1.148 0.807 2.276", "O 1.242 -0.567 0.176", "O -2.511 0.665 1.876", "O 1.682 2.601 0.501", "O -1.189 -3.096 0.234", "H -2.226 1.499 0.545", "H -1.145 1.978 -3.671", "H 2.101 0.403 -2.759", "H 1.180 -2.791 -1.570", "H 2.810 -1.337 2.381", "H -0.994 -2.443 0.962", "H 1.503 1.966 1.276", "H -2.417 1.217 2.668", "H -1.785 -0.008 1.941", "H 1.262 3.448 0.724", "H 1.080 2.079 -0.421", "H -0.946 -3.967 0.585", "H -0.280 -2.687 -0.825"], "the products' complex": ["O -3.514 -1.117 -1.007", "Si -2.220 -0.692 -0.107", "O -2.640 0.562 0.845", "O -0.958 -0.228 -1.033", "Si 0.576 -0.078 -1.515", "O 1.058 -1.298 -2.457", "O 0.840 1.298 -2.314", "O -1.831 -2.049 0.705", "O 0.836 -2.037 1.299", "P 1.596 -0.760 1.266", "O 1.186 0.300 2.328", "O 3.117 -1.075 1.530", "O 1.506 -0.039 -0.122", "O 0.258 3.391 -0.691", "O 0.951 -3.586 -1.051", "O -0.500 2.088 1.594", "H -4.044 -0.416 -1.415", "H -1.914 1.157 1.156", "H 1.021 -2.206 -2.045", "H 0.639 2.134 -1.821", "H -0.892 -2.129 0.997", "H 0.520 1.026 2.040", "H 0.104 -4.047 -1.154", "H 1.018 3.982 -0.554", "H -0.453 3.969 -1.013", "H 0.917 -3.191 -0.153", "H 3.707 -0.304 1.605", "H -0.208 2.603 0.798", "H -0.676 2.743 2.289"], "saddle 4": ["O -1.819 -2.945 -1.550", "Si -0.708 -1.824 -1.162", "O 0.611 -2.600 -0.593", "O -1.282 -0.703 -0.057", "Si -1.022 0.749 -0.854", "O -2.002 1.398 -1.999", "O -1.523 1.716 0.445", "O -0.448 -0.686 -2.278", "O 1.853 0.171 -2.729", "P 1.964 0.670 -1.251", "O 3.012 1.842 -1.244", "O 0.577 1.301 -0.887", "O 2.375 -0.370 -0.269", "O 1.905 0.258 2.351", "O -1.774 -1.170 2.590", "O -0.488 1.044 2.716", "H -1.716 -3.857 -1.239", "H 1.360 -2.006 -0.368", "H -1.921 0.988 -2.873", "H -1.583 2.668 0.279", "H 0.925 -0.286 -2.796", "H 2.859 2.560 -1.886", "H -0.855 1.415 1.839", "H 2.091 0.025 1.406", "H 2.574 0.919 2.591", "H -2.713 -1.119 2.825", "H -1.738 -1.097 1.606", "H -1.012 0.170 2.831", "H 0.498 0.768 2.553"]}, "notes_on_the_results": {"doubts": ["For saddle 1: a further imaginary mode of 109i cm⁻¹ remained, though it was pushed along that mode and relaxed again."]}, "run_times": ["search by a learned potential (OrbMol-v2) plus a model of solvation (29 atoms): 670 s on 32 vCPUs (AMD EPYC).", "convergence of saddles, with the descents to their ends, by B3LYP-D4 in C-PCM water, in PySCF, 7 runs (29 atoms): 493 to 1,962 s each on 16 vCPUs (AMD EPYC, Intel Xeon).", "relaxation of the lowest candidates by B3LYP-D4 in C-PCM water, in PySCF, 7 runs (29 atoms): 54 to 808 s each on 16 vCPUs (AMD EPYC, Intel Xeon).", "vibrations by B3LYP-D4 in C-PCM water, in PySCF, 10 runs (29 atoms): 819 to 1,211 s each on 32 vCPUs (AMD EPYC, Intel Xeon).", "def2-TZVPD single points in PySCF, in four functionals in SMD water, and in ωB97M-V also in C-PCM and a vacuum, 13 runs (29 atoms): 786 to 1,213 s each on 8 vCPUs (AMD EPYC, Intel Xeon).", "search by a learned potential (OrbMol-v2) plus a model of solvation, 3 runs (12 to 20 atoms): 83 to 461 s each on 16 vCPUs (AMD EPYC, Intel Xeon).", "relaxation of the lowest candidates by B3LYP-D4 in C-PCM water, in PySCF, 3 runs (8 to 17 atoms): 66 to 276 s each on 4 vCPUs (AMD EPYC, Intel Xeon).", "vibrations by B3LYP-D4 in C-PCM water, in PySCF, 3 runs (12 to 20 atoms): 85 to 577 s each on 16 vCPUs (AMD EPYC).", "search by a learned potential (OrbMol-v2) plus a model of solvation (8 atoms): 161 s on 4 vCPUs (AMD EPYC).", "vibrations by B3LYP-D4 in C-PCM water, in PySCF (8 atoms): 79 s on 4 vCPUs (AMD EPYC).", "relaxation of the lowest candidates by B3LYP-D4 in C-PCM water, in PySCF (20 atoms): 346 s on 8 vCPUs (AMD EPYC).", "def2-TZVPD single points in PySCF, in four functionals in SMD water, and in ωB97M-V also in C-PCM and a vacuum, 4 runs (8 to 20 atoms): 174 to 816 s each on 4 vCPUs (AMD EPYC)."]}